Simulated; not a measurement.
{"formula": "Tl3UPu2Te6", "space_group": "C2/m", "property": "a calculation that gave no result", "of": {"calculation": "an absorption spectrum", "settings": {"gap": "HSE06", "wavelength": 589, "thickness": 500}}, "method": {"name": "an absorption spectrum, for the crystal as relaxed in r²SCAN+rVV10", "program": "dft"}, "notes": ["The remaining notes are on the crystal's structure and ground state.", "A partly filled 5f shell has several states in r²SCAN, and a calculation can end in one that is up to 0.1 eV per atom above the lowest, with another gap and another ranking of the magnetic orders. In our tests, r²SCAN's volumes for metals with moments on uranium, plutonium or americium ran from 6% too small to 15% too large.", "The ground state's moments on uranium and plutonium are the spins alone, without the orbital moments that spin–orbit coupling brings. The real moments on uranium and plutonium, and their order, may be quite different, and in many such metals they vanish.", "The ground state leaves out spin–orbit coupling, which may narrow its gap.", "r²SCAN+rVV10 can choose the wrong magnetic order, or give one to a crystal that really has none."], "caution": "The crystal's structure or ground state is in some doubt; see the notes after the results.", "structure": {"cell": {"a": 7.784, "b": 13.642, "c": 8.47, "beta": 108.14}, "sites": [["Tl", "2a", 0, 0, 0], ["Tl", "4g", 0, 0.3328, 0], ["U", "2d", 0, 0.5, 0.5], ["Pu", "4h", 0, 0.167, 0.5], ["Te", "4i", 0.2405, 0, 0.7191], ["Te", "8j", 0.24, 0.334, 0.7198]], "relaxed_in": "r²SCAN+rVV10", "starting_structure": "a calculated one from the Alexandria database"}, "ground_state": {"method": "r²SCAN+rVV10", "program": "dft", "energy_above_hull_meV_per_atom": 0, "magnetic_order": "antiferromagnetic", "kind_of_order_is_decided_in_this_method": false}, "notes_on_the_results": {"notes": ["The electrons settled in another state when the spectrum was calculated.", "The remaining notes are on the crystal's structure and ground state.", "The magnetic order is undecided, since the lowest states are too close to rank with confidence.", "In r²SCAN+rVV10, a gap as narrow as this crystal's is often half the real one, or less."]}, "run_times": {"this_calculation": ["r²SCAN+rVV10 single point with independent-particle optics, with its SCF unconverged, 4 runs (24 atoms, 120 k-points, spin-polarised): from 23 min (217 empty bands) to 50 min (1 k-point for the optics, 105 empty bands) on 16 vCPUs, summing to 2.4 h.", "r²SCAN+rVV10 single point with independent-particle optics (24 atoms, 120 k-points, 1 k-point for the optics, 105 empty bands, spin-polarised): 2.5 h on 32 vCPUs (Intel Xeon).", "Together these used 120 vCPU-hours."]}}